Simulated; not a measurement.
{"fragment": "WOCl4", "formula": "WOCl4", "covered_by": "Cl*, 8 in the cell, or 6.4 a nm²", "face": "tetragonal WSi₂(112)", "about": "Part of a network of reactions for the thermal atomic layer deposition of WSi2 on itself. The slab was cut from the crystal at rev-vdW-DF2's lattice (a = 3.226, c = 7.858 Å), and is 8.4 Å thick, with its lowest 57% of atoms held and Si outermost. In rev-vdW-DF2 it had the lowest surface energy of 19 endings of 9 low-index faces that aren't polar, each in its smallest cell, at chemical potentials midway between those of the film's equilibria with its two neighbouring solids. In rev-vdW-DF2's tests of this slab with Cl, CO and an adatom, a finer k-mesh than the energies' moved an energy of adsorption by up to 0.005 eV (0.3%), a wider cell (where the site was the same) by 0.04 eV (2.4%), and more held layers by 0.09 eV (5.5%), where the percentages are of those energies' mean size. Its outer atoms shift off their symmetric places, in patterns that lie within 0.02 eV a cell of one another. The film is taken to be this form of the crystal, though it may grow in another, or be amorphous.", "method": "Plane-wave PAW DFT in our DFT code. rev-vdW-DF2 made the structures and vibrations, from starts that learned potentials proposed, and r²SCAN+rVV10, optB88-vdW and RPBE are single points on those structures. optB88-vdW is close kin to rev-vdW-DF2, so their agreement shows little. RPBE has no dispersion, so it binds large fragments too weakly, to the slab and to each other. A star marks what is adsorbed. Energies are electronic, with no zero-point energy unless they say so. PET-MAD ran with D3 dispersion. The slab is W24Si60, with its lowest 48 atoms held, in a cell of 1.24 nm² by 27.5 Å, with a dipole correction. Its k-mesh is 2×2 shifted for structures and 3×3 for energies, which are extrapolated from a Gaussian smearing of 0.2 eV. Each energy had a search for lower electronic states. rev-vdW-DF2's also tested for a magnet, and the other methods have spin only where it found one. In a bond or a structure the slab's atoms are marked (s) and the layer's (l), and z is from the slab's highest atom under the layer alone. Atoms count as bonded within 1.22 times the sum of their covalent radii plus 0.1 Å, and hollows of different stacking aren't told apart. Wavenumbers are with the slab held still, so by the reduced mass the stretch of a bond to one of its atoms is too low, by up to about half where that atom is much the lighter. The layer is held still too, so the stretch of a heavy atom's bond to one of its light atoms can be several times too low. The layer's copies are spectators, and whatever the equation names is added to them. Every structure has that same count, which stay whole on the slab but are arranged anew, and its energy is taken against the layer alone, as its own search arranged it, which needn't be the lowest way. What is added can squeeze the spectators into the rest of a small cell, which can cost more than on a wide face at this coverage. Only a metal atom that is added, bare or in a complex, may bond to spectators, and not if one of its ligands is their like. Any other bond to one counts as another species, and so as another step. Whether such a layer would form, or last at a process's temperature, isn't tested here.", "the_layer_alone_in_rev-vdW-DF2": {"copies_by_their_bonds": {"Cl to 1 Si": 6, "Cl to 1 Si and 1 W": 2}, "it_rebuilds_the_face": "It moves atoms of the slab by up to about 1.3 Å."}, "known_errors": ["Against 9 binding energies of H, O and small molecules on Ru, Rh and Ir, derived from measurements, the mean absolute error was 0.33 eV (29% of the mean size) in rev-vdW-DF2, 0.49 (43%) in r²SCAN+rVV10, 0.33 (29%) in optB88-vdW and 0.29 (25%) in RPBE. In rev-vdW-DF2, all of them were too strong. RPBE's error is mostly that of NH₃ and two alkanes, which it binds too weakly or not at all. In rev-vdW-DF2, 7 differences between them of over 0.2 eV (0.61 on average) were 25% off, and 100% had the right sign. So rev-vdW-DF2 missed our pass mark (0.2 eV and 25%, with differences under 50% off and 85% right in sign). Trends between faces are barely tested. No measured case had a halogen, a precursor or a large ligand, or was on Mo or a compound.", "In all 26 whole reactions that were checked against tabulated enthalpies (of metal halides, carbonyls and RuO₄), all four methods put the way from the gaseous precursor to the film too far uphill, by a mean 1.6 to 1.9 eV a molecule (47% to 57% of the mean size). Their spread doesn't show this error, and how it's shared among the steps is unknown.", "That check is of clean faces. Among spectators only two values were checked, water's binding among O on Ru and CO's barrier to burning among O on Rh (with 0.44 of a layer, against the measured 0.5), and the mean absolute error was 0.18 eV (20% of the mean size) in rev-vdW-DF2, 0.33 (37%) in r²SCAN+rVV10, 0.18 (21%) in optB88-vdW and 0.27 (30%) in RPBE. These are too few for a pass.", "A lower arrangement may exist. A fragment that is no step's reactant has seldom had such a start.", "Of 161 random states and tops on covered faces, a search twice as long from another seed found one lower by over 0.1 eV for 29 (18%), by 1.12 eV at most, and only a higher one for 25. It found one for 1 of the 2 that had none.", "In 14 random cases with no spin in the narrower cells, VASP's r²SCAN+rVV10 gave the saddles' heights over their two ends within 0.008 eV of this program's on average (1.0% of their mean size), and 0.04 eV at worst."], "search": "The learned potential PET-MAD relaxed 112 starts, and then 64 changes to the lowest. The starts brought the free molecule down onto the layer or into a hole in it, or took its poses from the clean face, so a lower form may lie behind a barrier. One more had DFT's state on the clean face, held while the spectators settled. Some were set aside, as it bonded to a spectator (11 starts); a spectator rose out of contact with the slab (6 starts); one of the slab's atoms left its site (4 starts); it broke up (2 starts). Another learned potential relaxed the lowest again. DFT relaxed 7 of the proposed structures.", "reaction": "WOCl4(g) → WOCl4*", "its_energy_eV": {"covered": {"rev-vdW-DF2": -0.5, "r²SCAN+rVV10": -0.5, "optB88-vdW": -0.71, "RPBE": 0.7, "range": "1.41 eV, 234% of their mean size (0.21 eV without RPBE)", "signs": "differ, but only by RPBE's"}, "clean": {"rev-vdW-DF2": -2.32, "r²SCAN+rVV10": -2.55, "optB88-vdW": -2.41, "RPBE": -0.83}}, "rise_from_the_clean_face_eV": {"rev-vdW-DF2": 1.82, "r²SCAN+rVV10": 2.05, "optB88-vdW": 1.71, "RPBE": 1.53, "range": "0.52 eV, 29% of their mean size (0.34 eV without RPBE)", "signs": "agree"}, "in_rev-vdW-DF2": {"bonded": "no bond to the slab", "bonded_on_the_clean_face": "W to 1 Si and 1 W; Cl to 1 Si; O to 1 Si", "bonds_to_the_slab_Å": "none, and the nearest contact is 3.15 Å", "own_bonds_Å": {"W1–Cl2": 2.31, "W1–Cl3": 2.29, "W1–Cl4": 2.36, "W1–Cl5": 2.31, "W1–O6": 1.69}, "bader_charge_e": -0.17, "bader_charges_e": {"W1": 2.42, "Cl2": -0.46, "Cl3": -0.44, "Cl4": -0.53, "Cl5": -0.45, "O6": -0.71}, "work_function_eV": {"the_layer_alone": 5.46, "with_it": 5.86}, "wavenumbers_cm-1": "16 21 30 44 60 69 103 143 150 156 206 246 254 290 343 360 374 1018", "to_the_nearest_spectators_Å": ["W1–Cl(l) 3.14", "Cl2–Cl(l) 3.38", "Cl4–Cl(l) 3.39"], "structure_Å": "W1 0.00 0.00 3.66; Cl2 1.92 0.79 2.67; Cl3 -0.24 2.01 4.73; Cl4 -0.17 -1.49 1.85; Cl5 -2.27 -0.34 3.90; O6 0.63 -1.00 4.86; Cl(l) -1.16 1.83 1.39; Cl(l) 3.33 -1.19 0.32; Cl(l) -3.16 -1.10 0.30"}, "notes": ["WOCl4* is bound differently on the clean face (W to 1 Si and 1 W; Cl to 1 Si; O to 1 Si), so the two faces' values are of unlike states."], "doubts": ["Some of these results are doubtful; see the notes after them."], "notes_on_the_results": {"doubts": ["WOCl4*, with the layer, moves an atom of the slab by about 1.45 Å, so it doesn't simply lie on the face as that was cut.", "In rev-vdW-DF2 1 of 5 starts of WOCl4* on the clean face didn't stay as they were. The lowest of those became WOCl2* + 2 Cl*, 1.57 eV below the given state, which may be short-lived."]}, "run_times": ["a search for a fragment's layers with the learned potential PET-MAD (102 atoms): 2,910 s on 16 vCPUs (AMD EPYC).", "anneals by molecular dynamics, and relaxations with a learned potential, and not DFT (92 atoms): 104 s on one shared H100.", "relaxations with a learned potential, and not DFT, 2 runs (92 to 98 atoms): 2 s each on one shared H100.", "rev-vdW-DF2 relaxation of a slab in our DFT code, 12 runs (92 to 98 atoms): 57 to 429 s each on 16 vCPUs (AMD EPYC, Intel Xeon).", "rev-vdW-DF2 single point on a slab in our DFT code, with a search for lower electronic states, 5 runs (92 to 98 atoms): 41 to 1,406 s each on 16 vCPUs (AMD EPYC, Intel Xeon).", "a search for a fragment's poses with the learned potential PET-MAD (90 atoms): 871 s on 16 vCPUs (AMD EPYC).", "a search for a fragment's poses among spectators with the learned potential PET-MAD (98 atoms): 532 s on 16 vCPUs (AMD EPYC).", "a search for spectators' places around a held fragment with the learned potential PET-MAD (98 atoms): 296 s on 16 vCPUs (AMD EPYC).", "r²SCAN+rVV10 single point on a slab in our DFT code, with a search for lower electronic states, 2 runs (92 to 98 atoms): 151 to 210 s each on 16 vCPUs (AMD EPYC, Intel Xeon).", "optB88-vdW single point on a slab in our DFT code, with a search for lower electronic states, 2 runs (92 to 98 atoms): 55 to 173 s each on 16 vCPUs (Intel Xeon).", "RPBE single point on a slab in our DFT code, with a search for lower electronic states, 2 runs (92 to 98 atoms): 40 to 42 s each on 16 vCPUs (AMD EPYC, Intel Xeon).", "rev-vdW-DF2 force constants of an adsorbate by finite differences in our DFT code (98 atoms): 676 s on 16 vCPUs (AMD EPYC)."]}